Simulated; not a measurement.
{"formula": "HfNbSb", "space_group": "Pmmn", "property": "optical response and colour of a metal", "method": {"name": "r²SCAN", "program": "dft", "known_error": "In our tests on 21 metals, its reflectance near 633 nm missed the measured one by 4 percentage points in the median, but by 19 to 28 in copper, TiN and AuAl₂, and in an earlier test by 38 in VN."}, "notes": ["The spectrum is that of independent particles, without local fields or spin–orbit coupling. The free electrons' damping isn't calculated, but taken as 0.1 eV. The transitions between bands are smeared by 0.1 eV, and their lifetimes, which would smooth peaks and dips, are left out.", "A reflectance is a flat surface's at normal incidence, and the colour is that of its mirror reflection in daylight. They and ε are means over polarisations. The film is free-standing and has that mean ε, and the sunlight is AM1.5G. The sphere is far smaller than the wavelength, and a value for a range is a mean over photon energy.", "The lowest plasmon is taken as the first energy at which ε₁ rises through zero with an ε₂ under 2, or under 5 if that zero is sharp. The strongest peak of energy loss can lie far higher. Over 8 eV ε₁ often grazes zero, so the plasmon can be many eV wide, and another zero could have counted. Its energy hasn't been tested against measurement."], "caution": "The crystal's structure or ground state is in some doubt; see the notes after the results.", "values": {"unscreened_plasma_energy_of_free_electrons_eV": 2.62, "least_unscreened_plasma_energy_over_polarisations_eV": 2.07, "polarisation_of_plasmon_and_onset": "along b", "lowest_plasmon_eV": 18.95, "interband_onset_eV": null, "reflectance_percent": {"450 nm": 52, "550 nm": 53, "633 nm": 51, "650 nm": 51}, "permittivity_at_633_nm": {"ε1": 7.8, "ε2": 22}, "interband_ε2": {"0.5 eV": 55, "0.75 eV": 52, "1 eV": 39, "1.25 eV": 28, "1.5 eV": 24, "2 eV": 23, "3 eV": 16, "5 eV": 10}, "colour_CIELAB": {"L*": 78, "a*": 0, "b*": 1, "C*": 1}, "sunlight_absorbed_by_an_opaque_piece_percent": 45, "daylight_through_a_10_nm_film_percent": 20, "width_of_hyperbolic_range_eV": 0.0, "absorption_of_a_small_sphere_in_water_um2_per_um3": {"400 to 700 nm": 12, "700 to 1350 nm": 4.9}, "mean_interband_ε2_from_800_to_2500_nm": 39}, "structure": {"origin_choice": 2, "cell": {"a": 3.68, "b": 4.412, "c": 7.596}, "sites": [["Hf", "2a", 0.25, 0.25, 0.1507], ["Nb", "2b", 0.25, 0.75, 0.5122], ["Sb", "2a", 0.25, 0.25, 0.7725]], "relaxed_in": "r²SCAN", "starting_structure": "a calculated one from the Alexandria database"}, "ground_state": {"method": "r²SCAN", "program": "dft", "energy_above_hull_meV_per_atom": 20, "magnetic_order": "none"}, "notes_on_the_results": {"notes": ["The free electrons' plasma energy is 2.62 eV (2.8 along a, 3.0 along b and 2.1 along c). The plasmon is given for light polarised along b, where the crystal conducts best. That polarisation's ε₁ first rises through zero at 0.51 eV, but with an ε₂ of 68 that is too damped to count as a plasmon. The lowest zero that is sharp, or has little loss, is the plasmon at 18.95 eV.", "For light polarised along b, the ε₂ of the transitions between bands is already over 1 at 0.3 eV, the lowest energy that is looked at, so no onset is given. A clear window, in which it stays under 1 just above the plasmon, is looked for only where the plasmon lies under 5 eV.", "At 633 nm, depending on the polarisation, it reflects 48% along a, 50% along b and 56% along c, a contrast of 7 points by the unrounded values.", "The absorption of a small sphere of it in water has no strong, clear peak between 0.5 and 5 eV, but rises to 50 μm² per μm³ by 5 eV. The sphere's plasmon needs ε₁ near −3.5 and a small ε₂.", "From 5.00 eV to 5.98 eV, ε₁ is negative for one polarisation and positive for another, and that is the widest of several such stretches. But to count as hyperbolic it has to be larger in size than ε₂ in both, and no such range is 0.05 eV wide. Within that stretch it comes nearest at 5.51 eV, where ε is −1.2 + 9.2i along a, 0.47 + 10i along b and 1.4 + 10i along c.", "The remaining notes are on the crystal's structure and ground state.", "The crystal lies 20 meV per atom above another structure of this formula, one built by analogy with a form of HfNbP, in space group Pnma."]}, "run_times": {"this_property": ["r²SCAN single point with independent-particle optics (6 atoms, 448 k-points, 224-point k-mesh for the optics, 112 bands, k·p interpolation between the k-points): 2.6 min on 4 vCPUs (Intel Xeon)."]}}